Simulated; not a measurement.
{"formula": "Sc4GeCBi", "space_group": "Cmcm", "property": "Bader charges", "method": {"name": "r²SCAN, with Bader's analysis of the density", "program": "our DFT code", "known_error": "In our tests on over 100 crystals, our DFT code's and VASP's mean charges of an element differed by 0.01 e in the median, and by about 0.3 e at most, in perchlorates, where our DFT code's match a calculation with all the electrons."}, "notes": ["Sites are numbered by element in the order of the structure's list, and are given only where an element's atoms differ by 0.05 e or more.", "A Bader charge is not an oxidation state: in a salt it's usually smaller, and in an alloy it also counts how the atoms share the space.", "Our own script averages the atoms' charges, and gives any maximum of the density on a bond between two like atoms of a non-metal or metalloid to those atoms.", "Electrons between the atoms, as in an electride, count as an atom's unless the density has a maximum there.", "The values leave out spin–orbit coupling."], "structure": {"cell": {"a": 6.25, "b": 14.603, "c": 6.264}, "sites": [["Sc", "4c", 0, 0.0878, 0.25], ["Sc", "4c", 0, 0.4002, 0.25], ["Sc", "8d", 0.25, 0.25, 0], ["Ge", "4c", 0, 0.888, 0.25], ["C", "4c", 0, 0.246, 0.25], ["Bi", "4c", 0, 0.6012, 0.25]], "relaxed_in": "r²SCAN", "starting_structure": "a calculated one from the Alexandria database"}, "values": {"mean_charges_e": {"Sc": 1.55, "Ge": -2.1, "C": -2.29, "Bi": -1.79}, "charges_of_unlike_sites_e": {"Sc1": 1.58, "Sc2": 1.52, "Sc3": 1.54}, "mean_basin_volumes_Å3": {"Sc": 11.9, "Ge": 37.7, "C": 16.4, "Bi": 41.1}}, "ground_state": {"method": "r²SCAN", "program": "our DFT code", "energy_above_hull_meV_per_atom": 20, "magnetic_order": "none"}, "run_times": {"this_property": ["Our DFT code, r²SCAN single point with Bader charges (14 atoms, 320 k-points): 16 s on 16 vCPUs (AMD EPYC)."]}}